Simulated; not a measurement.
{"formula": "MnRh4Zn2Ge", "space_group": "P4/mmm", "property": "magnetocrystalline anisotropy and orbital moments", "method": {"name": "r²SCAN with spin–orbit coupling, in the projected form, by second variation, summed by tetrahedra", "program": "dft", "known_error": "On 20 ferromagnetic metals in our tests, given their measured structures and orders, it had the measured easy direction for 16 and the anisotropy constant within a factor of two for 10, but another order can reverse its sign. r²SCAN has no unique form for spins that can tilt. On 60 random magnets with small cells, in the DFT code but with smearing, older PAW data and coarser k-meshes, the spin–orbit part in its multicollinear form, which we trust less, differed from the projected form's by a median of 21%, and had the other sign for 6. In the projected form, second variation came within 10% of self-consistent runs for 56 of the 58 of those that had both."}, "notes": ["In the calculated order, spins are opposed in half of the Mn–Mn pairs at 4.23 Å and in all at 5.98 Å. The real crystal's pattern can be another.", "The anisotropy is for 0 K, and includes the dipolar energy. We haven't tested the orbital moments against measurements.", "The remaining notes are on the crystal's structure and ground state.", "r²SCAN can give a metal moments that are too large, or that the real one lacks, and can choose the wrong order."], "values": {"anisotropy_constant_MJ_per_m3": 0.29, "anisotropy_energy_meV_per_magnetic_atom": 0.2, "easy_axis": "b", "hard_axis": "a", "direction_is_clear_of_the_k_point_error": true, "orbital_moments_μB": {"spins along b": {"Mn": 0.024, "Rh": -0.004}, "spins along c": {"Mn": 0.023, "Rh": -0.003}}}, "structure": {"cell": {"a": 4.232, "c": 6.03}, "sites": [["Mn", "1a", 0, 0, 0], ["Rh", "4i", 0, 0.5, 0.2586], ["Zn", "1b", 0, 0, 0.5], ["Zn", "1c", 0.5, 0.5, 0], ["Ge", "1d", 0.5, 0.5, 0.5]], "relaxed_in": "r²SCAN", "starting_structure": "a calculated one from the Open Quantum Materials Database"}, "ground_state": {"method": "r²SCAN", "program": "dft", "energy_above_hull_meV_per_atom": 10, "magnetic_order": "antiferromagnetic"}, "notes_on_the_results": {"notes": ["Spin–orbit coupling is added to the collinear state by second variation. In r²SCAN the spin moments within atomic spheres are Mn ±3.94; Rh ±0.10 and 0.00 μB.", "The easiest direction is b. Spins along c cost 0.197 meV per magnetic atom more, and along a, the hardest, 0.594. The barrier between the first two is K = 0.292 MJ/m³, to within about 0.054 from the k-points and how they are summed. The order has less symmetry than the crystal, and this is for the domain whose spins are reversed by the shortest step along b and kept by that along a.", "In meV per magnetic atom, the energy along c less that along b is made of +0.246 from spin–orbit coupling in second variation with smearing, +0.010 from removing the smearing and −0.059 from the dipolar fields between the atoms (without a sample's shape). Half the change in each element's spin–orbit energy is Mn −0.090, Rh +0.307, Zn +0.003, Ge −0.004. That splits what two elements cause together equally between them, and would add up to the first part if second order were exact.", "Orbital moments are means over a site's atoms, projected on orthogonalised (Löwdin) atomic orbitals, in second variation, and positive where parallel to the atom's spin.", "The dipolar part is summed over the spin density of the run without spin–orbit coupling. It leaves out each atom's field on itself, taking an atom to be all the points that lie nearest to it.", "In its projected form, r²SCAN sees the spin density only along the direction that is being tested, so a tilt of the spins away from that direction has no exchange field.", "The finest k-mesh has 2,000 points. The directions' energies are summed on it by tetrahedra, which have no smearing but converge more slowly with the k-mesh. The density, the spin and orbital moments and the elements' shares have a Gaussian smearing of 0.1 eV. The PAW data and the cutoff, of 528 eV, are the defaults of the DFT code."]}, "run_times": {"this_property": ["r²SCAN single point (16 atoms, 250 k-points, spin-polarised): 23 s on 8 vCPUs (Intel Xeon).", "NumPy and SciPy, dipolar sum over the spin density: 6 s on 8 vCPUs (Intel Xeon).", "r²SCAN single point with force-theorem magnetic anisotropy, continued from the converged state (16 atoms, 250 k-points, 2,000-point k-mesh for the non-self-consistent bands, spin-polarised): 5.9 min on 8 vCPUs (Intel Xeon).", "Together these used 51 vCPU-minutes."]}}